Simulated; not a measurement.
{"formula": "Ta5Mn", "space_group": "P4/mmm", "property": "surface energy and work function", "of": {"face": "(1 0 0)", "terminations": ["3 Ta, with Ta2Mn at 1.59 Å beneath it as cut", "Ta2Mn, with 3 Ta at 1.59 Å beneath it as cut"]}, "method": {"name": "r²SCAN on a slab", "program": "dft", "known_error": "In our r²SCAN tests, work functions were 0.2 eV too low on average and up to 0.7 (37 faces of 16 crystals), and five elements' mean surface energies within 21% of measurement; compounds' are untested."}, "notes": ["The slab has no spin, so any moment that Mn would take up at the face is left out.", "The surface stress is rough: in our test on one face of a metal, it went from 0.8 to 1.9 N/m with the mesh and the thickness.", "The cut breaks 41.1 Ta–Ta (2.83 to 3.18 Å) and 12.6 Ta–Mn (2.70 Å) bonds per nm², for the two new faces together.", "The slab's two sides differ, so its energy and stress are their means, and any pair of numbers is in the order of the terminations.", "The slab is bare and stoichiometric. A learned potential (PET-OMat) chose its cut and starting positions, from which r²SCAN relaxed it, with its middle held. A reconstruction may have been missed, and no other thickness was tried.", "The values leave out spin–orbit coupling."], "structure": {"cell": {"a": 3.18, "c": 9.949}, "sites": [["Ta", "1a", 0, 0, 0], ["Ta", "2g", 0, 0, 0.3507], ["Ta", "2h", 0.5, 0.5, 0.1721], ["Mn", "1d", 0.5, 0.5, 0.5]], "relaxed_in": "r²SCAN", "starting_structure": "a calculated one from the Alexandria database", "slab": {"atoms": 30, "thickness_A": 15.9, "surface_cell": {"a": 3.18, "b": 9.95, "gamma": 90.0}}}, "values": {"mean_surface_energy_J_per_m2": 2.99, "work_function_eV": [3.88, 3.76], "mean_tensile_surface_stress_averaged_over_directions_N_per_m": 2.5, "outer_atoms_move_out_from_slab_middle_A": [{"Ta": {"least": -0.19, "greatest": -0.06}}, {"Ta": -0.06, "Mn": -0.43}]}, "ground_state": {"method": "r²SCAN", "program": "dft", "energy_above_hull_meV_per_atom": 52, "magnetic_order": "none"}, "notes_on_the_results": {"notes": ["Another cut of this face gives 3.01 J/m²."]}, "run_times": {"this_property": ["The learned potential PET-OMat, first guess at the structure, which DFT may not use (6 atoms): 12 s on 4 vCPUs (AMD EPYC).", "The learned potential PET-OMat, screening and relaxations of candidate slabs, 3 runs (at most 112 atoms): from 20 s (1 face) to 3.1 min (14 faces) on 16 vCPUs (AMD EPYC), summing to 4.5 min.", "r²SCAN relaxation in a fixed cell, 6 runs (cell with vacuum): from 18 s (12 atoms, 144 k-points, 4 steps) to 2.5 min (60 atoms, 24 k-points, 6 steps) on 16 vCPUs (Intel Xeon), summing to 6.3 min.", "r²SCAN single point, 6 runs: from 15 s (12 atoms, 1,071 k-points) to 2.5 min (60 atoms, 51 k-points, cell with vacuum) on 16 vCPUs, summing to 6.1 min.", "r²SCAN single point, 5 runs: from 33 s (6 atoms, 2,023 k-points) to 96 s (6 atoms, 2,262 k-points) on 4 vCPUs (Intel Xeon), summing to 5.1 min.", "Together these used 4.9 vCPU-hours.", "These runs were for 6 cuts of its faces together."]}}